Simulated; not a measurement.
{"formula": "C10H13CuN3O7", "space_group": "P-1", "property": "magnetic ground state among collinear orders", "method": {"name": "r²SCAN+rVV10", "program": "dft", "known_error": "On insulators without a U in our tests, it told rightly whether a magnet has a net moment or is an antiferromagnet in 124 of 135, missed measured ordered moments by 0.4 μB on average, and gave an order to 9 of 22 that really have none. Its competing phases and elements may have used any of our builds. Put on one zero, their energies agreed within 0.13 meV per atom in nine of ten, but about one magnetic run in fifty ended in another state."}, "notes": ["The moments are spins alone, and a site's is that within a sphere whose radius is about 0.4 of its atom's shortest bond.", "A label such as N2 counts that element's sites, in the structure's order.", "r²SCAN binds monovalent Cu in oxides too weakly against divalent Cu and the metal, by about 0.1 eV for each Cu atom in our test against measurement. So it makes Cu₂O unstable against CuO and Cu, though the real one is stable.", "This is the lowest state found from 17 collinear starts.", "Without a U, the gap in r²SCAN+rVV10 of a compound with moments on an open d shell can be several times too narrow."], "caution": "Some of these results are doubtful; see the notes after them.", "values": {"magnetic_order": "ferromagnetic", "kind_of_order_is_decided_in_this_method": false, "net_moment_μB_per_formula_unit": 1.0, "magnetisation_T": 0.038, "site_moments_μB": {"N2": 0.05, "N3": 0.05, "Cu": 0.68, "O1": 0.05, "O4": 0.06}}, "structure": {"cell": {"a": 6.865, "b": 9.575, "c": 10.082, "alpha": 79.51, "beta": 81.12, "gamma": 72.33}, "sites": [["N", "2i", 0.076, 0.1921, 0.0398], ["N", "2i", 0.0775, 0.2141, 0.8187], ["N", "2i", 0.3035, 0.9462, 0.7873], ["H", "2i", 0.102, 0.1467, 0.1394], ["H", "2i", 0.0978, 0.5588, 0.2134], ["H", "2i", 0.1054, 0.5895, 0.9318], ["H", "2i", 0.179, 0.553, 0.4369], ["H", "2i", 0.2754, 0.5218, 0.6985], ["H", "2i", 0.3105, 0.3857, 0.4632], ["H", "2i", 0.3343, 0.8961, 0.1243], ["H", "2i", 0.3883, 0.3998, 0.171], ["H", "2i", 0.4247, 0.2946, 0.643], ["H", "2i", 0.4412, 0.7973, 0.6538], ["H", "2i", 0.4435, 0.3491, 0.9282], ["H", "2i", 0.4437, 0.8458, 0.4302], ["H", "2i", 0.5156, 0.4754, 0.6756], ["Cu", "2i", 0.1645, 0.1168, 0.6558], ["C", "2i", 0.0093, 0.234, 0.4123], ["C", "2i", 0.0313, 0.653, 0.1413], ["C", "2i", 0.0339, 0.6662, 0.0029], ["C", "2i", 0.1429, 0.1225, 0.9297], ["C", "2i", 0.1536, 0.0776, 0.396], ["C", "2i", 0.2729, 0.9745, 0.9169], ["C", "2i", 0.3623, 0.8703, 0.0215], ["C", "2i", 0.4226, 0.8143, 0.7588], ["C", "2i", 0.4827, 0.295, 0.1422], ["C", "2i", 0.4863, 0.7334, 0.9908], ["O", "2i", 0.0156, 0.733, 0.4675], ["O", "2i", 0.0702, 0.6871, 0.687], ["O", "2i", 0.1825, 0.0308, 0.2863], ["O", "2i", 0.2344, 0.0036, 0.5029], ["O", "2i", 0.2727, 0.471, 0.3932], ["O", "2i", 0.3973, 0.4387, 0.718], ["O", "2i", 0.4203, 0.2236, 0.583]], "relaxed_in": "r²SCAN+rVV10", "starting_structure": "a measured one from the Crystallography Open Database"}, "ground_state": {"method": "r²SCAN+rVV10", "program": "dft", "energy_above_hull_meV_per_atom": 161}, "notes_on_the_results": {"notes": ["The lowest orders that were compared lie within 1 meV per magnetic atom of each other, so in this method the crystal would order only below about 10 K, if at all, unless other pairs of spins couple more strongly.", "Its volume ends 6% smaller than in the measured structure from which it began. The calculation leaves out thermal and zero-point expansion.", "The magnetic order is undecided, since the lowest states are too close to rank with confidence. One of them has opposed spins and no net moment, and the values are for another."]}}